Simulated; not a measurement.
{"formula": "CsAg3S2", "space_group": "C2/m", "property": "Seebeck coefficient against doping and temperature", "of": {"carriers": "electrons"}, "method": {"name": "Boltzmann equation at a constant relaxation time, on r²SCAN's bands with spin–orbit coupling", "program": "The DFT code and BoltzTraP2 26.3.1", "known_error": "In our tests on 18 doped crystals with gaps under 1 eV in r²SCAN, it missed 76 measured coefficients by 24 μV/K in the median, and nine in ten by under 100. Our checks add no k-points between the lines that a note describes, so a value can occasionally be off by several times what they show, above all where many bands cross near an edge, as in a supercell."}, "notes": ["Each mass is that of one parabolic band with as many electrons and the same conductivity or Seebeck coefficient. Those are of the electrons alone, and count the undoped crystal's own among them.", "The values without an axis are for grains of all orientations side by side. In so low a symmetry the axes are the conductivity's principal ones, which are found anew at each doping and temperature.", "While one sign of carrier conducts, the coefficient depends on how the relaxation time changes with energy, and not on its length. The second set of values has scattering in proportion to the density of states, which in doped crystals missed measurements by more, nearly always falling short, and sometimes had the wrong sign.", "The highest power factor is sought among the dopings of 10¹⁷ to 10²¹ per cm³ that give the coefficient the carriers' own sign, and leave the Fermi level within 0.5 eV of the gap.", "Doping only moves the Fermi level in the static crystal's bands, which is crude at 10²¹ per cm³. Phonon drag and polarons are left out, and whether the crystal can be so doped or so heated isn't calculated.", "The remaining notes are on the crystal's structure and ground state.", "A real form can lie above another if it is made at high pressure or temperature. DFT can also misrank two forms, as r²SCAN puts rutile above anatase, and hcp Co above bcc.", "r²SCAN puts Cu's and Ag's filled d levels too high, so such a compound's gap is typically 0.6 to 1.1 eV too narrow, and can close."], "caution": "Some of these results are doubtful; see the notes after them.", "values": {"net_doping_per_cm3": [1e+18, 1e+19, 1e+20, 1e+21], "seebeck_coefficient_microvolt_per_K": {"300 K": [-328, -149, -45, null], "600 K": [-423, -233, -87, null], "900 K": [-331, -287, -125, null]}, "seebeck_coefficient_with_scattering_by_density_of_states_microvolt_per_K": {"300 K": [-275, -102, -14, null], "600 K": [-362, -174, -35, null], "900 K": [-371, -222, -60, null]}, "seebeck_coefficient_by_axis_microvolt_per_K": {"best conducting": {"300 K": [-325, -147, -47, null], "600 K": [-418, -230, -91, null], "900 K": [-197, -280, -129, null]}, "second": {"300 K": [-328, -149, -43, null], "600 K": [-425, -235, -85, null], "900 K": [-418, -292, -125, null]}, "third": {"300 K": [-330, -151, -44, null], "600 K": [-426, -235, -86, null], "900 K": [-417, -288, -121, null]}}, "conductivity_over_relaxation_time_1e18_per_ohm_m_s": {"300 K": [0.095, 0.9, 6.8, null], "600 K": [0.083, 0.81, 6.4, null], "900 K": [0.13, 0.72, 6.0, null]}, "conductivity_over_relaxation_time_by_axis_1e18_per_ohm_m_s": {"best conducting": {"300 K": [0.1, 0.95, 7.1, null], "600 K": [0.088, 0.84, 6.8, null], "900 K": [0.15, 0.75, 6.3, null]}, "second": {"300 K": [0.096, 0.91, 6.8, null], "600 K": [0.085, 0.82, 6.5, null], "900 K": [0.12, 0.75, 6.0, null]}, "third": {"300 K": [0.086, 0.83, 6.4, null], "600 K": [0.078, 0.75, 6.0, null], "900 K": [0.11, 0.67, 5.5, null]}}, "undoped_seebeck_coefficient_microvolt_per_K": {"600 K": -323, "900 K": -219}, "undoped_seebeck_coefficient_with_scattering_by_density_of_states_microvolt_per_K": {"600 K": -607, "900 K": -404}, "undoped_seebeck_coefficient_by_axis_microvolt_per_K": {"best conducting": {"600 K": -3, "900 K": 11}, "second": {"600 K": -598, "900 K": -393}, "third": {"600 K": -611, "900 K": -434}}, "undoped_conductivity_over_relaxation_time_1e18_per_ohm_m_s": {"600 K": 0.005, "900 K": 0.09}, "undoped_conductivity_over_relaxation_time_by_axis_1e18_per_ohm_m_s": {"best conducting": {"600 K": 0.007, "900 K": 0.12}, "second": {"600 K": 0.0042, "900 K": 0.077}, "third": {"600 K": 0.0038, "900 K": 0.069}}, "undoped_carriers_of_each_sign_per_cm3": {"600 K": 4.6e+16, "900 K": 9.5e+17}, "fermi_level_above_the_conduction_band_bottom_eV": {"300 K": [-0.03, 0.05, 0.23, null], "600 K": [-0.12, 0.01, 0.22, null], "900 K": [-0.21, -0.06, 0.19, null]}, "conductivity_mass_in_electron_masses": {"300 K": [0.3, 0.31, 0.42, null], "600 K": [0.34, 0.35, 0.44, null], "900 K": [0.39, 0.39, 0.47, null]}, "seebeck_mass_in_electron_masses": {"300 K": [0.27, 0.28, 0.32, null], "600 K": [0.29, 0.3, 0.33, null], "900 K": [0.31, 0.31, 0.34, null]}, "highest_power_factor_over_relaxation_time_1e10_W_per_m_K2_s": {"300 K": 2.0, "600 K": 5.4, "900 K": 9.4}, "doping_at_that_power_factor_per_cm3": {"300 K": 1e+19, "600 K": 4e+19, "900 K": 8e+19}, "seebeck_coefficient_at_that_power_factor_microvolt_per_K": {"300 K": -136, "600 K": -136, "900 K": -141}, "gap_of_these_bands_eV": 0.74}, "structure": {"cell": {"a": 16.147, "b": 4.325, "c": 9.118, "beta": 112.88}, "sites": [["Cs", "4i", 0.1343, 0, 0.0414], ["Ag", "4i", 0.0601, 0, 0.4056], ["Ag", "4i", 0.3104, 0, 0.5824], ["Ag", "4i", 0.4053, 0, 0.3561], ["S", "4i", 0.1918, 0, 0.689], ["S", "4i", 0.4769, 0, 0.7631]], "relaxed_in": "r²SCAN", "starting_structure": "a measured one from the Crystallography Open Database"}, "ground_state": {"method": "r²SCAN", "program": "dft", "energy_above_hull_meV_per_atom": 21, "magnetic_order": "none"}, "notes_on_the_results": {"notes": ["The undoped crystal's own electrons and holes change the coefficient by 10 μV/K or more up to 10¹⁸ per cm³ at 900 K, and the second set's often at heavier doping and lower temperature too. Those values hang on the gap, and on giving electrons and holes the same relaxation time. r²SCAN usually makes a gap too narrow. HSE06 gives these bands a gap of 1.31 eV.", "The bands have a gap of 0.74 eV, against a gap of 0.75 eV without spin–orbit coupling.", "Within 0.3 eV of their bottom, the conduction bands have minima at Γ (one valley).", "The sums count the calculated bands' states within 1.2 eV of the band edges, with BoltzTraP2's limit on the Fermi function's argument (fd._FD_XMAX) set to 60. For the second set, our script finds the mean squared velocity at each energy in bins of 0.005 meV, on up to eight randomly shifted k-meshes.", "BoltzTraP2 interpolated the bands from 2,560 k-points that symmetry leaves distinct, and misses further points near the edges by about 1 meV. The crystal's lattice planes lie up to 8.4 Å apart, so each k-point near a band edge was put on a line of 16 across the zone, at right angles to those planes. As a check, the sums were repeated with lines of half as many, and with a Fourier series that is smoother from one line to the next, each time with other random shifts. That changes the given tables of Seebeck coefficients and conductivities by 5% or less, with a coefficient's size taken as at least 86 μV/K and at most 500.", "The undoped values hang on the gap, and the coefficient above all on the assumption that electrons and holes have the same relaxation time. At 600 K they hold only for a perfect crystal, since a real one's defects can outnumber so few carriers. At 300 K so few carriers cross the gap that they aren't given.", "A null Seebeck coefficient at one doping is where the Fermi level would lie over 0.5 eV beyond the gap, which wasn't calculated.", "The remaining notes are on the crystal's structure and ground state.", "The crystal lies 21 meV per atom above another structure of this formula, one built by analogy with a form of CsAu₃S₂, in space group P-3m1."]}, "run_times": {"this_property": ["r²SCAN+SOC single point with band energies, 3 runs (12 atoms, 80 k-points): from 31 s (bands at 43 k-points) to 94 s (bands at 238 k-points) on 16 vCPUs (AMD EPYC), summing to 2.8 min.", "r²SCAN+SOC single point with band energies, 9 runs (12 atoms, 80 k-points, bands at 243 k-points): 89 s to 3.9 min each on 16 vCPUs (Intel Xeon), summing to 26 min.", "BoltzTraP2, band interpolation and Boltzmann transport, 3 runs (12 atoms, 9 bands): from 18 s (1,288 irreducible k-points) to 57 s (2,560 irreducible k-points) on 4 vCPUs (Intel Xeon), summing to 1.9 min.", "BoltzTraP2, band interpolation and search for valleys (12 atoms, 9 bands, 379 irreducible k-points): 4 s on 4 vCPUs (AMD EPYC).", "Together these used 7.8 vCPU-hours."]}}